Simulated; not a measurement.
{"formula": "YMnAlS4", "space_group": "Imma", "property": "altermagnetism and spin splitting", "method": {"name": "r²SCAN", "program": "dft", "known_error": "Its classing of a given order agreed with a second analysis for all 137 antiferromagnets in our tests, so it is as sure as the calculated order and structure."}, "notes": ["These values belong to the calculated collinear order, which may well not be the real one, and another order would have others.", "The remaining notes are on the crystal's structure and ground state.", "r²SCAN can choose the wrong magnetic order, or give one to a crystal that really has none."], "caution": "The crystal's structure or ground state is in some doubt; see the notes after the results.", "structure": {"cell": {"a": 7.486, "b": 7.561, "c": 10.574}, "sites": [["Y", "4a", 0, 0, 0], ["Mn", "4c", 0.25, 0.25, 0.25], ["Al", "4e", 0, 0.25, 0.6299], ["S", "8h", 0, 0.0072, 0.256], ["S", "8i", 0.2425, 0.25, 0.4971]], "relaxed_in": "r²SCAN", "starting_structure": "a calculated one from the Alexandria database"}, "values": {"is_altermagnet": false, "largest_spin_moment_within_a_sphere_μB": 4.38, "best_other_order_less_best_altermagnet_meV_per_magnetic_atom": -8.7}, "ground_state": {"method": "r²SCAN", "program": "dft", "energy_above_hull_meV_per_atom": 75, "magnetic_order": "antiferromagnetic"}, "notes_on_the_results": {"notes": ["In the calculated order, spins are opposed in all of the Mn–Mn pairs at 3.74 Å. The real crystal's pattern can be another.", "It isn't an altermagnet, since a translation takes one spin's atoms to the other's, which makes the two spins' bands the same at every k-point. Of the orders that were searched, the best altermagnet lies 8.7 meV per Mn higher. That compares the best order of each sort on the structure and k-points of the search's rougher runs, and so leaves out what each gains by relaxing.", "The remaining notes are on the crystal's structure and ground state.", "Without a U, the gap in r²SCAN of a compound with moments on an open d shell can be several times too narrow."]}}